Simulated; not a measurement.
{"formula": "CaMn2(P2O7)2", "space_group": "P1", "property": "magnetic ground state among collinear orders", "method": {"name": "r²SCAN+U (U = 1.7 eV on Mn)", "program": "dft", "known_error": "On oxides and halides with a U in our tests, it told rightly whether a magnet has a net moment or is an antiferromagnet in 158 of 184, missed measured ordered moments by 0.3 μB on average, and gave an order to 10 of 11 that really have none. Its competing phases and elements may have used any of our builds. Put on one zero, their energies agreed within 0.13 meV per atom in nine of ten, but about one magnetic run in fifty ended in another state."}, "notes": ["The moments are spins alone, and a site's is that within a sphere whose radius is about 0.4 of its atom's shortest bond.", "A label such as Mn1 counts that element's sites, in the structure's order.", "In our tests on oxides, the gap in r²SCAN with a U missed measured ones by 0.5 eV on average, and was about as often too wide as too narrow."], "caution": "Some of these results are doubtful; see the notes after them.", "structure": {"cell": {"a": 5.108, "b": 6.163, "c": 9.363, "alpha": 102.34, "beta": 98.05, "gamma": 105.08}, "sites": [["Ca", "1a", 0.0037, 0.0031, 0.0024], ["Mn", "1a", 0.4565, 0.4939, 0.3357], ["Mn", "1a", 0.9039, 0.9721, 0.6042], ["P", "1a", 0.0449, 0.4974, 0.586], ["P", "1a", 0.3275, 0.969, 0.3632], ["P", "1a", 0.4255, 0.8991, 0.82], ["P", "1a", 0.917, 0.5557, 0.1197], ["O", "1a", 0.0877, 0.394, 0.147], ["O", "1a", 0.1016, 0.8246, 0.2169], ["O", "1a", 0.187, 0.0103, 0.4925], ["O", "1a", 0.1972, 0.4653, 0.4603], ["O", "1a", 0.2186, 0.0309, 0.7933], ["O", "1a", 0.2642, 0.6294, 0.7365], ["O", "1a", 0.4735, 0.1867, 0.3216], ["O", "1a", 0.5108, 0.9246, 0.9843], ["O", "1a", 0.5334, 0.8315, 0.3898], ["O", "1a", 0.658, 0.5091, 0.185], ["O", "1a", 0.686, 0.961, 0.7562], ["O", "1a", 0.8428, 0.6382, 0.557], ["O", "1a", 0.8698, 0.593, 0.9676], ["O", "1a", 0.8779, 0.2722, 0.6106]], "relaxed_in": "r²SCAN+U (U = 1.7 eV on Mn)", "starting_structure": "a calculated one from the Materials Project"}, "values": {"magnetic_order": "ferromagnetic", "kind_of_order_is_decided_in_this_method": false, "net_moment_μB_per_formula_unit": 8.0, "magnetisation_T": 0.34, "site_moments_μB": {"Mn1": 3.28, "Mn2": 3.3, "O1": 0.04, "O5": 0.05}, "list_of_orders": [{"order": "spins opposed in none of the Mn1–Mn2 pairs at 3.46 Å, none at 5.03 Å, none of the Mn1–Mn1 pairs at 5.11 Å and all of the Mn1–Mn2 pairs at 6.76 Å", "energy_meV_per_magnetic_atom": 0.0}, {"order": "parallel spins", "energy_meV_per_magnetic_atom": 0}, {"order": "spins opposed in none of the Mn1–Mn2 pairs at 3.46 Å, all at 5.03 Å, all of the Mn1–Mn1 pairs at 5.11 Å and none of the Mn1–Mn2 pairs at 6.76 Å", "energy_meV_per_magnetic_atom": 0.2}, {"order": "spins opposed in all of the Mn1–Mn2 pairs at 3.46 Å, all at 5.03 Å, none of the Mn1–Mn1 pairs at 5.11 Å and all of the Mn1–Mn2 pairs at 6.76 Å", "energy_meV_per_magnetic_atom": 0.9}]}, "ground_state": {"method": "r²SCAN+U", "program": "dft", "energy_above_hull_meV_per_atom": 49}, "notes_on_the_results": {"notes": ["By their coarse meshes of k-points, the list's energies can be several meV off.", "The lowest orders that were compared lie within 1 meV per magnetic atom of each other, so in this method the crystal would order only below about 10 K, if at all, unless other pairs of spins couple more strongly.", "Another structure of this formula, one from the Materials Project in space group P1 too but with its atoms arranged differently, lies 22 meV per atom below the crystal.", "The magnetic order is undecided, since the lowest states are too close to rank with confidence. One of them has opposed spins and no net moment, and the values are for another.", "This is the lowest state found from 17 collinear starts. The list's distances and energies, per Mn, are from rougher runs with fewer k-points, on the structure relaxed from parallel spins. With the full k-points, and relaxed only where that promised a gain, the best other state lies within 0.1 meV per Mn of it. The gap depends on the order: in r²SCAN+U and on the same k-points, another state, with opposed spins and no net moment, has a gap that is 0.05 eV wider. In the rougher runs, an opposed order at +2.6 meV per Mn has a gap in r²SCAN+U that is 0.41 eV wider than parallel spins'. The list leaves out further states, from +0.2 up.", "The electrons with a U may settle in several states, and this is the lowest that a search found in this cell."]}}